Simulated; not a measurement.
{"formula": "Ag2NiRhO4", "space_group": "P2/m", "property": "band gap", "method": {"name": "HSE06, without phonons or spin–orbit coupling", "program": "dft", "known_error": "In our tests HSE06 and r²SCAN disagreed on which magnets are half-metals, as on Co₂MnSi and Co₂FeSi, and we have no test of one spin's gap against measurement."}, "notes": ["HSE06 exaggerates a metal's splitting of the spins, and can make a half-metal of one that really has no such gap, or no moments.", "The calculation keeps the crystal's symmetry, so it could miss a gap that needs orbitals or charges to order, or atoms to pair.", "Spin–orbit coupling, which is left out, can open a gap in a partly filled 4d or 5d shell.", "An atomic sphere holds only a third to three quarters of a 4d or 5d ion's spin.", "The remaining notes are on the crystal's structure and ground state.", "r²SCAN+U can choose the wrong magnetic order, or give one to a crystal that really has none."], "caution": "The crystal's structure or ground state is in some doubt; see the notes after the results.", "values": {"band_gap_eV": 0.0, "gap_of_one_spin_eV": 2.36, "sizes_of_the_largest_moments_within_atomic_spheres_μB": {"Ni": 1.61, "Rh": 0.47}}, "structure": {"cell": {"a": 5.246, "b": 3.029, "c": 6.435, "beta": 106.02}, "sites": [["Ag", "1a", 0, 0, 0], ["Ag", "1e", 0.5, 0.5, 0], ["Ni", "1f", 0, 0.5, 0.5], ["Rh", "1g", 0.5, 0, 0.5], ["O", "2m", 0.1169, 0, 0.3392], ["O", "2n", 0.3977, 0.5, 0.6661]], "relaxed_in": "r²SCAN+U (U = 2.4 eV on Ni)", "starting_structure": "a guess, made by putting other elements into another crystal's structure, and relaxing or resizing it with learned potentials"}, "ground_state": {"method": "r²SCAN+U", "program": "dft", "energy_above_hull_meV_per_atom": 0, "band_gap_eV": 0.0, "magnetic_order": "ferrimagnetic"}, "notes_on_the_results": {"notes": ["It is a half-metal in HSE06: the minority spin has a gap of 2.36 eV, with the Fermi level about 0.6 eV above the gap's lower edge.", "In r²SCAN+U it is a half-metal too.", "The remaining notes are on the crystal's structure and ground state.", "The crystal comes out as a metal with its U, which suits insulators: a U favours moments, and an order of charges or orbitals that would open a gap can be missed.", "The ground state leaves out spin–orbit coupling, which is strong on Rh, and can change or remove the moments, and with them the order and any gap."]}, "run_times": {"this_property": ["HSE06 single point with band energies, 2 runs (8 atoms, 144 k-points, bands at 11 k-points, spin-polarised): 35 to 39 s each on 16 vCPUs (AMD EPYC).", "PBEsol+U single point, 2 runs (8 atoms, 30 k-points, spin-polarised): 7 s each on 4 vCPUs (AMD EPYC).", "PBEsol+U search for the lowest filling of the orbitals (8 atoms, 30 k-points, spin-polarised, light settings): 14 s on 4 vCPUs (AMD EPYC).", "Together these used 22 vCPU-minutes."]}}